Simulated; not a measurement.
{"property": "capture of carriers at a defect's level", "host": "rutile SnO₂", "formula": "SnO2", "space_group": "P4_2/mnm", "defect": "Hg on a site of Sn", "symbol": "Hg_Sn", "level": "(0/-1)", "series": ["Capture at the levels of Hg_Sn in rutile SnO₂", "Capture at the (0/-1) level of Hg_Sn in rutile SnO₂, alone and with a neighbouring defect", "Capture at the (0/-1) level of defects on a site of Sn in rutile SnO₂", "Capture at the (0/-1) level of Hg on a cation's site, in several hosts"], "method": "Every value is calculated by DFT, and not measured, in our plane-wave PAW DFT code. Each is under its method's name: the screened hybrid HSE06; DD-r²SCAN, which is r²SCAN with a share of 1/ε∞ = 0.243 of unscreened exact exchange; the middle-range hybrid HISS; or plain r²SCAN, whose gap is too narrow. The cell has 120 sites, on r²SCAN's lattice, with one mean-value k-point and smooth cutoffs centred on 510 eV (HSE06 and HISS) and 540 eV (DD-r²SCAN and r²SCAN). Each charge's start came from a search of many sites, shapes and spins in r²SCAN and HSE06. HSE06 relaxed those starts. To find two states that a downhill path joins, one charge's structure is then given the other charge and relaxed. Each method relaxed both states at those spins, and followed each along the line through the minima, with closed shells kept unpolarised. Lower electronic states were searched for at both minima's structures, and not at the other points. The points take a looser SCF tolerance than the default, which moved a test's energy by under 0.2 meV. Where the carrier leaves its orbital on the defect, the difference of the two curves is extended as a straight line. Levels have Kumagai and Oba's correction (Phys. Rev. B 89, 195205), and count from that method's own band edges. The ions beyond the cell are added, as a second vibration that a point charge displaces, to the relaxation energies, Huang–Rhys factors, light, barriers and cross-sections. Cross-sections follow Alkauskas, Yan and Van de Walle (Phys. Rev. B 90, 075202), on each method's anharmonic curves. All take HSE06's electron–phonon coupling with the bands within 26 meV of the edge, uncorrected for the cell's charge, and a point charge's Sommerfeld factor at HSE06's harmonic mean mass. That analysis is by our own code. There is no spin–orbit coupling, dispersion term, vibrational entropy or narrowing of the gap by vibrations.", "lab_check": {"result": "This kind missed most of the marks that were set before it was compared with measurements. Only its levels passed. The figures are HSE06's, mostly for Si, Ge and GaN, and no gate oxide or silicon nitride was checked.", "levels": "Passed in HSE06 and DD-r²SCAN, and missed in the other two. 55 of 57 were found, and missed by 0.13 eV on average (10% of the gap), and by up to 0.67. DD-r²SCAN's missed by 0.13, HISS's by 0.18 and r²SCAN's by 0.28. Differences within a host missed by 0.14 eV, which is 90% of their mean size, though those over 0.2 eV had the right sign in 93% of pairs. The only three in oxides (Ga₂O₃ and ZnO) were all about 0.4 eV too shallow (34 to 71% of their depth). HSE06's gaps of GaN and AlN are 8% too narrow, and the other hybrids' 5 to 16% too wide. Oxides' gaps may be further off.", "relaxation_energies": "Missed. 20 were too large by 0.17 eV on average (53% of the measured mean), as an offset and not a factor, and the other hybrids' were larger still. In GaN about 0.07 eV of that comes from how the measured ones are defined. Changes within a host were good to 28%, and those over 0.1 eV had the right sign in 96% of pairs. Ten phonon energies were 37% too low, largely as they leave out the ions beyond the cell.", "light": "Missed. All 16 energies were too low, by 0.45 eV on average (17%; DD-r²SCAN's missed by 12% and HISS's by 11%) and by up to 1.3 in ZnO, though changes over 0.2 eV within a host all had the right sign. Ten widths in GaN were within 11% on average, but their order was unreliable.", "cross_sections": "Missed badly. 30 of 44 got a value. The 16 that release under three times their relaxation energy were off by a median factor of 10, and by up to 10⁵. The other 14 were off by a median factor of about 6,000, and by up to 10¹⁰ or more, nearly all too low, as were all 7 at attractive centres.", "barriers": "Missed. The cross-sections' own had a value for only 11, which missed by 0.02 eV on average, or as much as their size. Of the 16 classical barriers on the curves, 8 were under 0.1 eV, and the rest were 0.12 to 2.3 eV. So a high barrier or a small cross-section here doesn't show that the real capture is slow."}, "known_error": "A random sample, of 69 levels of 25 defects, was repeated in HSE06 in a cell about twice as large, at one k-point. In gaps over 2 eV the levels moved by 0.3% of the gap on average, the relaxation energies by 1.5% of their mean and the barriers by 5% of theirs. In narrower gaps those were 1.3%, 7% and 27%, the last mostly in a few cases. Cross-sections typically moved under twofold, but at worst by over 10⁵ (in Ge). By the later, fuller set of those repeats, about one in nine distances between the minima, and one in seven Huang–Rhys factors, moved by 10% or more. Searching 26 crossings in all coordinates changed their barriers by about 20% of their mean, and lowered 5 by over 0.1 eV. In a small cell, VASP's HSE06 repeated 172 sums of the two relaxation energies to 0.3% of their mean in the wider gaps, and to 0.5% in the narrower. In one more it ended in another electronic state, and was 55% higher. A barrier that rests on an extended curve is rough. Searching 47 defects again, with three times the random moves, found a state that was over 0.1 eV lower at 5 of their 154 stable charges (3%), all in oxides.", "definitions": "Q is the mass-weighted distance along the straight line from the higher charge's minimum (x = 0) to the lower's (x = 1). A charge's relaxation energy is its energy at the other's structure above its own minimum. Its phonon energy is from the cell's curvature along Q about that minimum, and its Huang–Rhys factor counts the phonons in its relaxation. A barrier on the curves is the least classical energy at which the two states meet, with the carrier at its band's edge. Tunnelling or a crossing off the line can make a real activation energy far lower, and a repulsive centre's field adds to it. Marcus's is (released − λ)²/4λ, for the mean relaxation energy λ, where the two are within twofold. A capture is inverted if it releases more than the final charge's relaxation energy. Light's energies are vertical ones, between the level and that band's edge. They're given where they lie in the gap and both charges keep the carrier on the defect, and don't show that it glows. A width is at half height, for a Gaussian. It takes one vibration along the line for all those in the cell, and so is narrower than they would give wherever soft and stiff ones both take part. A cross-section is for direct capture by many phonons alone, into one final structure, and is the coefficient over √(3kT/m), with the density-of-states mass. It leaves out capture through excited or hydrogen-like states, other vibrations, Auger capture and light, so a real one can be far larger. The carrier is taken to be in its band, though many oxides trap holes by themselves. A host's atom between the sites, with an empty site beside it, has sometimes just swung aside by about 1 Å, with its bonds whole. A small v is a vacancy.", "band_gap_eV": {"HSE06": 2.86, "DD-r²SCAN": 3.99, "HISS": 4.05, "r²SCAN": 1.78}, "level_above_valence_band_eV": {"HSE06": 1.58, "DD-r²SCAN": 2.07, "HISS": 2.0, "r²SCAN": 0.96}, "distance_between_the_minima_u½Å": {"HSE06": 1.55, "DD-r²SCAN": 1.58, "HISS": 1.65, "r²SCAN": 1.39}, "longest_move_of_an_atom_Å": {"HSE06": 0.15, "DD-r²SCAN": 0.16, "HISS": 0.17, "r²SCAN": 0.13}, "part_of_each_relaxation_energy_from_ions_beyond_the_cell_eV": 0.28, "states": [{"charge": 0, "net_spin_μB": 2, "structure_in_HSE06": "One Hg lies on a 6-fold site of Sn, with 6 O at 2.12 to 2.15 Å.", "relaxation_energy_eV": {"HSE06": 0.75, "DD-r²SCAN": 0.78, "HISS": 0.84, "r²SCAN": 0.65}, "phonon_energy_meV": {"HSE06": 41, "DD-r²SCAN": 42, "HISS": 43, "r²SCAN": 41}, "Huang_Rhys_factor": {"HSE06": 15.0, "DD-r²SCAN": 15.0, "HISS": 16.0, "r²SCAN": 12.0}}, {"charge": -1, "net_spin_μB": 1, "structure_in_HSE06": "One Hg lies on a 6-fold site of Sn, with 6 O at 2.13 to 2.30 Å.", "relaxation_energy_eV": {"HSE06": 0.79, "DD-r²SCAN": 0.83, "HISS": 0.89, "r²SCAN": 0.7}, "phonon_energy_meV": {"HSE06": 42, "DD-r²SCAN": 42, "HISS": 43, "r²SCAN": 42}, "Huang_Rhys_factor": {"HSE06": 16.0, "DD-r²SCAN": 17.0, "HISS": 18.0, "r²SCAN": 13.0}}], "electron_capture": {"reaction": "Hg_Sn(0) + e⁻ → Hg_Sn(-1)", "centre": "neutral", "energy_released_eV": {"HSE06": 1.29, "DD-r²SCAN": 1.92, "HISS": 2.05, "r²SCAN": 0.82}, "barrier_rests_on_an_extended_curve_in": "HSE06, DD-r²SCAN, HISS and r²SCAN", "barrier_on_the_curves_eV": {"HSE06": 0.09, "r²SCAN": 0.01}, "Marcus's_barrier_eV": {"HSE06": 0.09, "DD-r²SCAN": 0.38, "HISS": 0.41, "r²SCAN": 0.01}, "emitted_light_eV": {"HSE06": 0.49, "DD-r²SCAN": 1.09, "HISS": 1.16, "r²SCAN": 0.12}, "its_width_at_0_K_eV": {"DD-r²SCAN": 0.47, "HISS": 0.48}, "absorbed_light_that_frees_the_carrier_eV": {"HSE06": 2.03, "DD-r²SCAN": 2.71, "HISS": 2.89, "r²SCAN": 1.47}, "doubts_on_the_cross_section": "With the coupling at Hg_Sn(0) instead, HSE06 gives 3.9e-17 cm².", "direct_multiphonon_cross_section_at_300_K_cm²": {"HSE06": 4.7e-16, "DD-r²SCAN": 7.5e-19, "HISS": 3.6e-19, "r²SCAN": 2.3e-15}, "its_range_among_the_hybrids_in_decades": 3.1, "in_HSE06": {"coupling_eV_per_u½Å": 0.034, "coupling_taken_at": "Hg_Sn(-1)", "Sommerfeld_factor_at_300_K": 1.0, "coefficient_at_300_K_cm³_per_s": 1.1e-08, "cross_section_cm²": {"150 K": 4.7e-16, "450 K": 5.3e-16}, "its_activation_energy_near_300_K_eV": 0.01}}, "hole_capture": {"reaction": "Hg_Sn(-1) + h⁺ → Hg_Sn(0)", "centre": "attractive", "energy_released_eV": {"HSE06": 1.58, "DD-r²SCAN": 2.07, "HISS": 2.0, "r²SCAN": 0.96}, "barrier_on_the_curves_eV": {"r²SCAN": 0.04}, "Marcus's_barrier_eV": {"HSE06": 0.21, "DD-r²SCAN": 0.49, "HISS": 0.37, "r²SCAN": 0.03}, "emitted_light_eV": {"HSE06": 0.83, "DD-r²SCAN": 1.28, "HISS": 1.16, "r²SCAN": 0.31}, "its_width_at_0_K_eV": {"HSE06": 0.46, "DD-r²SCAN": 0.48, "HISS": 0.49}, "absorbed_light_that_frees_the_carrier_eV": {"HSE06": 2.37, "DD-r²SCAN": 2.9, "HISS": 2.89, "r²SCAN": 1.66}, "doubts_on_the_cross_section": "The coupling along the line is very weak, as it is where symmetry forbids it, so other vibrations, or a band just past the edge, may carry the capture. The coupling is that of one of several orbitals of nearly the same energy, so the carrier's own may differ. An attractive centre often captures much faster through its hydrogen-like states.", "direct_multiphonon_cross_section_at_300_K_cm²": {"HSE06": 1.6e-19, "DD-r²SCAN": 3.7e-22, "HISS": 3.7e-21, "r²SCAN": 1.2e-17}, "its_range_among_the_hybrids_in_decades": 2.6, "in_HSE06": {"coupling_eV_per_u½Å": 0.0006, "coupling_taken_at": "Hg_Sn(0)", "Sommerfeld_factor_at_300_K": 17.0, "coefficient_at_300_K_cm³_per_s": 1.6e-12, "cross_section_cm²": {"150 K": 1.5e-19, "450 K": 2.6e-19}, "its_activation_energy_near_300_K_eV": 0.02}}, "agreement_between_methods": {"the_level_lies": {"in the gap's upper half": "HSE06, DD-r²SCAN and r²SCAN", "in the gap's lower half": "HISS"}, "the_lower_barrier_on_the_curves_is": {"the electron's": "HSE06 and DD-r²SCAN", "neither, within 0.05 eV or both too high": "HISS and r²SCAN"}, "the_electron's_capture_is": {"inverted": "HSE06, DD-r²SCAN, HISS and r²SCAN"}, "the_hole's_capture_is": {"inverted": "HSE06, DD-r²SCAN, HISS and r²SCAN"}, "range_of_λ_among_the_hybrids_as_percent_of_its_mean": 12}, "atoms_in_HSE06": {"orbital_that_takes_the_carrier": "By Löwdin's projections at x = 0.5 and one k-point, which can make like atoms differ, it has 24% on O3 (mostly p), 24% on O4 (mostly p), 19% on Hg1 (mostly d), 6% on O6 (mostly p) and 6% on O5 (mostly p), and 2% on the half of the atoms that is furthest from the defect.", "bonds_and_near_distances_that_change_most_Å_from_0_to_-1": ["O4–O6 3.38 → 3.53", "O3–O5 3.38 → 3.53", "O3–Hg1 2.153 → 2.302", "O4–Hg1 2.154 → 2.302", "O2–O4 3.02 → 3.14", "O1–O3 3.02 → 3.14", "O2–O3 3.02 → 3.14", "O1–O4 3.02 → 3.14", "Sn4–O3 2.052 → 1.967", "Sn3–O4 2.051 → 1.967", "O3–Sn2 2.040 → 1.973", "O4–Sn1 2.039 → 1.973"], "columns": "atom | place at x = 0, in Å from the defect's middle | move to x = 1, in Å | moments at x = 0 and 1, in μB | Bader charges likewise", "nearest_atoms": ["Hg1 | 0.00 0.00 0.00 | 0.00 0.00 0.00 | 0.46 0.29 | 1.54 1.42", "O1 | -1.50 -1.50 0.00 | -0.01 0.00 0.00 | 0.20 0.15 | -1.15 -1.18", "O2 | 1.50 1.50 0.00 | 0.01 0.00 0.00 | 0.20 0.15 | -1.15 -1.18", "O3 | -0.95 0.94 -1.69 | -0.06 0.06 -0.13 | 0.23 -0.01 | -1.14 -1.29", "O4 | 0.95 -0.94 1.69 | 0.06 -0.06 0.13 | 0.23 -0.01 | -1.14 -1.29", "O5 | -0.95 0.94 1.69 | 0.01 -0.01 0.02 | 0.23 0.16 | -1.14 -1.19", "O6 | 0.95 -0.94 -1.69 | -0.01 0.01 -0.02 | 0.23 0.16 | -1.14 -1.19", "Sn1 | 0.00 0.00 3.23 | 0.02 -0.02 -0.01 | 0.01 0.00 | 2.64 2.64", "Sn2 | 0.00 0.00 -3.23 | -0.02 0.02 0.01 | 0.01 0.00 | 2.64 2.64", "Sn3 | 2.40 -2.39 1.60 | -0.01 0.01 0.03 | 0.01 0.00 | 2.63 2.63", "Sn4 | -2.40 2.39 -1.60 | 0.01 -0.01 -0.03 | 0.01 0.00 | 2.63 2.63", "O7 | -1.47 3.31 -3.21 | -0.04 0.06 -0.04 | 0.01 0.00 | -1.31 -1.32"]}, "curves_in_HSE06": {"columns": "x | Q in u½Å | the cell's energy in eV above its own minimum, of Hg_Sn(0) | of Hg_Sn(-1). Brackets mark a point that the curve leaves out, as one charge's electrons are changing their state there or before it, and a dash one that wasn't obtained.", "points": ["-2.07 | -3.22 | 2.636 | –", "-1.57 | -2.45 | 1.426 | –", "-1.07 | -1.66 | 0.620 | –", "-0.54 | -0.84 | 0.150 | (0.906)", "0.00 | 0.00 | 0.000 | 0.512", "0.25 | 0.39 | 0.031 | 0.288", "0.50 | 0.78 | 0.120 | 0.127", "0.75 | 1.17 | 0.265 | 0.031", "1.00 | 1.55 | 0.464 | 0.000", "1.53 | 2.37 | 1.048 | 0.136", "2.11 | 3.28 | 1.918 | 0.594", "2.71 | 4.21 | (2.785) | 1.394", "3.35 | 5.21 | – | 2.592"]}, "host_crystal": {"primitive_cell_Å": ["0.0000 0.0000 3.2007", "4.7596 0.0000 0.0000", "0.0000 4.7596 0.0000"], "supercell_matrix": [[-2, 2, -1], [2, -1, -2], [-2, -2, 1]], "nearest_image_Å": 12.4, "means_over_directions_in_r²SCAN": {"optical_permittivity": 4.12, "static_permittivity": 11.2, "mean_longitudinal_optical_phonon_meV": 79}, "masses_of_one_band_and_valley_in_HSE06": {"electron": {"density_of_states": 0.23, "harmonic_mean": 0.23}, "hole": {"density_of_states": 1.4, "harmonic_mean": 1.4}}}, "run_times": ["HSE06 relaxation and search for lower electronic states in our DFT code, 3 runs (120 atoms): 23 to 31 s each on one H100.", "HSE06 in our DFT code: both charges' relaxations, the points of both curves, and the searches for lower electronic states (120 atoms): 149 s on one H100.", "HSE06 relaxation of the perfect supercell, and band edges in the primitive cell, in our DFT code (120 atoms): 16 s on one H200.", "HSE06 electron–phonon couplings with the band edges in our DFT code (120 atoms): 124 s on one H100.", "DD-r²SCAN in our DFT code: both charges' relaxations, the points of both curves, and the searches for lower electronic states (120 atoms): 198 s on one H100.", "DD-r²SCAN relaxation of the perfect supercell, and band edges in the primitive cell, in our DFT code (120 atoms): 12 s on one H200.", "HISS in our DFT code: both charges' relaxations, the points of both curves, and the searches for lower electronic states (120 atoms): 235 s on one H100.", "HISS relaxation of the perfect supercell, and band edges in the primitive cell, in our DFT code (120 atoms): 22 s on one H200.", "r²SCAN in our DFT code: both charges' relaxations, the points of both curves, and the searches for lower electronic states (120 atoms): 693 s on 32 vCPUs (AMD EPYC 9755).", "r²SCAN relaxation of the perfect supercell, and band edges in the primitive cell, in our DFT code (120 atoms): 14 s on 32 vCPUs (Intel Xeon)."]}